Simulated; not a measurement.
{"formula": "NiRh4Pt3", "space_group": "I4/mmm", "property": "electric field gradients and quadrupole couplings", "method": {"name": "r²SCAN", "program": "our DFT code", "known_error": "These runs use our DFT code's usual PAW data, as the ground state did."}, "notes": ["The gradients are for atoms at rest. Vzz is the tensor's principal value of largest size. A coupling is the size of eQVzz/h, for the isotope's tabulated quadrupole moment Q (Stone, IAEA, INDC(NDS)-0833, 2021). A site's number counts its element's sites in the structure's order.", "Spin–orbit coupling is left out, which can move the gradients at and beside Pt. In our tests it moved some heavy elements' by next to nothing, and Bi's in Bi₂Se₃ by over half.", "The gradients are those of the magnetic state, whose order, uneven filling of the orbitals or slight distortion can give a site a gradient or an asymmetry that the structure's symmetry forbids. Where it makes a site's atoms differ, the largest is given. An NQR line leaves out the hyperfine field of that order, which would split it.", "The remaining notes are on the crystal's structure and ground state.", "r²SCAN can give a metal moments that are too large, or that the real one lacks, and can choose the wrong order."], "caution": "Some of these results are doubtful; see the notes after them.", "structure": {"cell": {"a": 3.819, "c": 15.411}, "sites": [["Ni", "2a", 0, 0, 0], ["Rh", "8g", 0, 0.5, 0.1212], ["Pt", "2b", 0, 0, 0.5], ["Pt", "4e", 0, 0, 0.2507]], "relaxed_in": "r²SCAN", "starting_structure": "a calculated one from the Alexandria database"}, "values": {"sites": {"Ni": {"Vzz_1e21_V_per_m2": -3.29, "asymmetry": 0.0, "isotope": "61Ni", "quadrupole_coupling_size_MHz": 12.9, "highest_NQR_line_MHz": 6.44}, "Rh": {"Vzz_1e21_V_per_m2": -0.41, "asymmetry": 0.47}, "Pt1": {"Vzz_1e21_V_per_m2": -3.68, "asymmetry": 0.0, "Vzz_axis": "along c"}, "Pt2": {"Vzz_1e21_V_per_m2": 0.83, "asymmetry": 0.0, "Vzz_axis": "along c"}}}, "ground_state": {"method": "r²SCAN", "program": "our DFT code", "energy_above_hull_meV_per_atom": 33, "magnetic_order": "ferromagnetic"}, "notes_on_the_results": {"notes": ["By Löwdin's projections in our DFT code, Pt1's d orbitals hold 8.85 electrons, and dxy + dx²−y² − (dxz + dyz)/2 − dz² is +0.05, with z along the axis of Vzz; Pt2's d orbitals hold 8.88 electrons, and dxy + dx²−y² − (dxz + dyz)/2 − dz² is −0.03, with z along the axis of Vzz. These counts move charge from anions to cations, so they compare only between sites with like neighbours, and to about 0.03 electron. A positive imbalance makes Vzz more positive, but uneven p orbitals, which aren't counted, often outweigh it.", "The gradient at Pt1 and Pt2 is what is left of large parts that cancel.", "The gradient at Ni is less sure than the known error says. In our repeats of gradients over 0.3 × 10²¹ V/m² that passed our other checks, our DFT code's and VASP's sizes differed by over a quarter at 17 of 48 sites of Ni, against 4% of the sites of most other elements.", "At Ni and Rh, a coarser mesh of k-points may change the gradient by up to a quarter, or by 0.04 × 10²¹ V/m² where it is small.", "We haven't compared a gradient at Pt1 and Pt2 with measurement, so the known error doesn't cover it."]}, "run_times": {"this_property": ["Our DFT code, r²SCAN single point with electric field gradients (8 atoms, 3,888 k-points, spin-polarised): 50 s on 16 vCPUs (Intel Xeon).", "Our DFT code, r²SCAN single point with electric field gradients on a coarser k-mesh as a check, 3 runs (8 atoms, 1,728 k-points, spin-polarised): 2.1 to 5.0 min each on 4 vCPUs (Intel Xeon), summing to 11 min.", "Our DFT code, r²SCAN search for the lowest filling of the orbitals with electric field gradients on a coarser k-mesh as a check (8 atoms, 1,728 k-points, spin-polarised): 5.7 min on 4 vCPUs (Intel Xeon).", "Our DFT code, r²SCAN single point (8 atoms, 784 k-points, spin-polarised): 72 s on 4 vCPUs (AMD EPYC).", "Together these used 84 vCPU-minutes."]}}